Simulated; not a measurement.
{"formula": "Rb2LiInF6", "space_group": "Fm-3m", "property": "Bader charges", "method": {"name": "r²SCAN, with Bader's analysis of the density", "program": "our DFT code", "known_error": "In our tests on over 100 crystals, our DFT code's and VASP's mean charges of an element differed by 0.01 e in the median, and by about 0.3 e at most, in perchlorates, where our DFT code's match a calculation with all the electrons."}, "notes": ["A Bader charge is not an oxidation state: in a salt it's usually smaller, and in an alloy it also counts how the atoms share the space.", "Our own script averages the atoms' charges, and gives any maximum of the density on a bond between two like atoms of a non-metal or metalloid to those atoms.", "The remaining notes are on the crystal's structure and ground state.", "The gap of a halide in r²SCAN is typically 25 to 35% too narrow, by our tests."], "structure": {"cell": {"a": 8.382}, "sites": [["Rb", "8c", 0.25, 0.25, 0.25], ["Li", "4a", 0, 0, 0], ["In", "4b", 0.5, 0.5, 0.5], ["F", "24e", 0.2512, 0, 0]], "relaxed_in": "r²SCAN", "starting_structure": "a calculated one from the Materials Project"}, "values": {"mean_charges_e": {"Rb": 0.9, "Li": 0.93, "In": 2.16, "F": -0.82}, "mean_basin_volumes_Å3": {"Rb": 22.6, "Li": 3.3, "In": 10.8, "F": 14.7}}, "ground_state": {"method": "r²SCAN", "program": "our DFT code", "energy_above_hull_meV_per_atom": 0, "magnetic_order": "none"}, "run_times": {"this_property": ["Our DFT code, r²SCAN single point with Bader charges (10 atoms, 7×7×7 k-mesh): 6 s on 4 vCPUs (AMD EPYC)."]}}